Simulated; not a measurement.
{"formula": "Ba2Ir3PtSn4", "space_group": "P-4m2", "property": "Mössbauer parameters", "of": {"nucleus": "119Sn"}, "method": {"name": "r²SCAN", "program": "dft", "known_error": "In our tests its isomer shifts missed 27 measured ones by 0.12 mm/s on average, and its splittings were typically a quarter off, and too large for tin(II)."}, "notes": ["The parameters are for atoms at rest. Velocities are for the γ ray of 23.87 keV. The splitting has the sign of eQVzz, for the excited level's tabulated quadrupole moment Q of −132 mb (Stone, IAEA, INDC(NDS)-0833, 2021). A site's number counts its element's sites in the structure's order.", "The isomer shift is against CaSnO₃ or SnO₂, from the density at the nucleus by a straight line that is fitted to the measured shifts of 27 sites. How well it ranks similar crystals hasn't been tested.", "Spin–orbit coupling is left out, which can move the gradients at and beside Ir, Pt and Sn. In our tests it moved some heavy elements' by next to nothing, and Bi's in Bi₂Se₃ by over half.", "Where the asymmetry is near 1, the signs and Vzz's axis say little."], "structure": {"cell": {"a": 4.697, "c": 10.707}, "sites": [["Ba", "2g", 0, 0.5, 0.2451], ["Ir", "1a", 0, 0, 0], ["Ir", "2g", 0, 0.5, 0.6257], ["Pt", "1b", 0.5, 0.5, 0], ["Sn", "1c", 0.5, 0.5, 0.5], ["Sn", "1d", 0, 0, 0.5], ["Sn", "2g", 0, 0.5, 0.8769]], "relaxed_in": "r²SCAN", "starting_structure": "a calculated one from the Alexandria database"}, "values": {"sites": {"Sn1": {"isomer_shift_mm_per_s": 1.75, "quadrupole_splitting_mm_per_s": 0.54, "Vzz_1e21_V_per_m2": -6.47, "asymmetry": 0, "Vzz_axis": "along c"}, "Sn2": {"isomer_shift_mm_per_s": 1.75, "quadrupole_splitting_mm_per_s": 0.58, "Vzz_1e21_V_per_m2": -7.01, "asymmetry": 0, "Vzz_axis": "along c"}, "Sn3": {"isomer_shift_mm_per_s": 1.68, "quadrupole_splitting_mm_per_s": 0.68, "Vzz_1e21_V_per_m2": -7.31, "asymmetry": 0.9, "Vzz_axis": "along c (towards a neighbouring Ir)"}}, "mean_isomer_shift_mm_per_s": 1.71}, "ground_state": {"method": "r²SCAN", "program": "dft", "energy_above_hull_meV_per_atom": 51, "magnetic_order": "none"}, "notes_on_the_results": {"notes": ["By Löwdin's projections, Sn1's valence shell holds 1.37 s and 2.57 p electrons, of which the p orbital along the axis of Vzz holds 0.93 electrons, and the two across it 0.82 each on average; Sn2's valence shell holds 1.37 s and 2.57 p electrons, of which the p orbital along the axis of Vzz holds 0.93 electrons, and the two across it 0.82 each on average; Sn3's valence shell holds 1.36 s and 2.69 p electrons, of which the p orbital along the axis of Vzz holds 0.94 electrons, and the two across it 0.88 each on average. These counts move charge from anions to cations, so they compare only between sites with like neighbours, and to about 0.03 electron. In our tests an imbalance of under 0.2 electron followed the gradient poorly. In a few test crystals an s electron was worth about +3.6 mm/s of shift, and a p electron −0.4."]}, "run_times": {"this_property": ["r²SCAN single point with electric field gradients (10 atoms, 1,620 k-points): 34 s on 16 vCPUs (AMD EPYC).", "r²SCAN single point with electric field gradients (10 atoms, 768 k-points): 69 s on 4 vCPUs (AMD EPYC).", "r²SCAN single point (10 atoms, 384 k-points): 53 s on 4 vCPUs (AMD EPYC).", "Together these used 17 vCPU-minutes."]}}